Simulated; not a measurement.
{"fragment": "SiH3Cl", "formula": "SiH3Cl", "covered_by": "Ni*, 18 in the cell, or 15.6 a nm²", "face": "NiSi₂(111)", "about": "Part of a network of reactions for the thermal atomic layer deposition of NiSi2 on itself. The slab was cut from the crystal at rev-vdW-DF2's lattice (a = 5.437 Å), and is 10.9 Å thick, with its lowest 50% of atoms held and Si outermost. In rev-vdW-DF2 it had the lowest surface energy of 18 endings of 9 low-index faces that aren't polar, each in its smallest cell, at chemical potentials midway between those of the film's equilibria with its two neighbouring solids. In rev-vdW-DF2's tests of this slab with Cl, CO and an adatom, a finer k-mesh than the energies' moved an energy of adsorption by up to 0.02 eV (2.5%), a wider cell (where the site was the same) by 0.009 eV (1.1%), and more held layers by 0.01 eV (1.2%), where the percentages are of those energies' mean size.", "method": "Plane-wave PAW DFT in our DFT code. rev-vdW-DF2 made the structures and vibrations, from starts that learned potentials proposed, and r²SCAN+rVV10, optB88-vdW and RPBE are single points on those structures. optB88-vdW is close kin to rev-vdW-DF2, so their agreement shows little. RPBE has no dispersion, so it binds large fragments too weakly, to the slab and to each other. A star marks what is adsorbed. Energies are electronic, with no zero-point energy unless they say so. PET-MAD ran with D3 dispersion. The slab is Ni36Si72, with its lowest 54 atoms held, in a cell of 1.15 nm² by 30 Å, with a dipole correction. Its k-mesh is 2×2 shifted for structures and 3×3 shifted for energies, which are extrapolated from a Gaussian smearing of 0.2 eV. Each energy had a search for lower electronic states. rev-vdW-DF2's also tested for a magnet, and the other methods have spin only where it found one. But r²SCAN+rVV10, which favours magnets, was tried with spin on this layer in any case. In a bond or a structure the slab's atoms are marked (s) and the layer's (l), and z is from the slab's highest atom under the layer alone. Atoms count as bonded within 1.22 times the sum of their covalent radii plus 0.1 Å, and hollows of different stacking aren't told apart. Wavenumbers are with the slab held still, so by the reduced mass the stretch of a bond to one of its atoms is too low, by up to about half where that atom is much the lighter. The layer is held still too, so the stretch of a heavy atom's bond to one of its light atoms can be several times too low. The layer serves as the surface. Its atoms stay near their places in the lowest arrangement found in which all touch the slab, and none of the slab's moves by over about 1.8 Å. Each energy is taken against that layer alone. Whatever the equation names is added to the whole layer. Whether such a layer would form, or last at a process's temperature, isn't tested here.", "the_layer_alone_in_rev-vdW-DF2": {"copies_by_their_bonds": {"Ni to 3 Ni and 4 Si": 9, "Ni to 1 Ni and 3 Si": 9}, "contacts_of_bonding_length_between_copies": {"Ni–Ni": 27}, "it_rebuilds_the_face": "It moves atoms of the slab by up to about 1.4 Å."}, "known_errors": ["Against 9 binding energies of H, O and small molecules on Ru, Rh and Ir, derived from measurements, the mean absolute error was 0.33 eV (29% of the mean size) in rev-vdW-DF2, 0.49 (43%) in r²SCAN+rVV10, 0.33 (29%) in optB88-vdW and 0.29 (25%) in RPBE. In rev-vdW-DF2, all of them were too strong. RPBE's error is mostly that of NH₃ and two alkanes, which it binds too weakly or not at all. In rev-vdW-DF2, 7 differences between them of over 0.2 eV (0.61 on average) were 25% off, and 100% had the right sign. So rev-vdW-DF2 missed our pass mark (0.2 eV and 25%, with differences under 50% off and 85% right in sign). Trends between faces are barely tested. No measured case had a halogen, a precursor or a large ligand, or was on Mo or a compound.", "That check is of clean faces. Among spectators only two values were checked, water's binding among O on Ru and CO's barrier to burning among O on Rh (with 0.44 of a layer, against the measured 0.5), and the mean absolute error was 0.18 eV (20% of the mean size) in rev-vdW-DF2, 0.33 (37%) in r²SCAN+rVV10, 0.18 (21%) in optB88-vdW and 0.27 (30%) in RPBE. These are too few for a pass.", "A lower arrangement may exist. A fragment that is no step's reactant has seldom had such a start.", "Of 161 random states and tops on covered faces, a search twice as long from another seed found one lower by over 0.1 eV for 29 (18%), by 1.12 eV at most, and only a higher one for 25. It found one for 1 of the 2 that had none.", "In 14 random cases with no spin in the narrower cells, VASP's r²SCAN+rVV10 gave the saddles' heights over their two ends within 0.008 eV of this program's on average (1.0% of their mean size), and 0.04 eV at worst."], "search": "The learned potential PET-MAD relaxed 40 starts, and then 16 changes to the lowest. The starts brought the free molecule down onto the layer, and as that could bond its centre to the surface, 24 more were docked. Another learned potential relaxed the lowest again, with more starts. DFT relaxed 5 of the proposed structures.", "reaction": "SiH3Cl(g) → SiH3Cl*", "its_energy_eV": {"covered": {"rev-vdW-DF2": -1.8, "r²SCAN+rVV10": -2.18, "optB88-vdW": -1.6, "RPBE": -0.89, "range": "1.29 eV, 80% of their mean size (0.58 eV without RPBE)", "signs": "agree"}, "clean": {"rev-vdW-DF2": -0.29, "r²SCAN+rVV10": -0.3, "optB88-vdW": -0.36, "RPBE": 0.15}}, "rise_from_the_clean_face_eV": {"rev-vdW-DF2": -1.51, "r²SCAN+rVV10": -1.88, "optB88-vdW": -1.24, "RPBE": -1.03, "range": "0.85 eV, 60% of their mean size (0.64 eV without RPBE)", "signs": "agree"}, "in_rev-vdW-DF2": {"bonded": "Si to 2 Ni and 1 Si; H to 1 Ni (×2); Cl to 1 Ni", "bonded_on_the_clean_face": "no bond to the slab", "bonds_to_the_slab_Å": {"Si1–Ni(l)": [2.31, 2.31], "Si1–Si(s)": [2.81], "H2–Ni(l)": [1.53], "H4–Ni(l)": [1.53], "Cl5–Ni(l)": [2.34]}, "own_bonds_Å": {"Si1–H2": 1.8, "Si1–H3": 1.49, "Si1–H4": 1.79, "Si1–Cl5": 2.2}, "bader_charge_e": -0.1, "bader_charges_e": {"Si1": 1.87, "H2": -0.33, "H3": -0.63, "H4": -0.34, "Cl5": -0.68}, "work_function_eV": {"the_layer_alone": 4.96, "with_it": 4.97}, "wavenumbers_cm-1": "89 112 171 183 259 356 391 462 648 672 858 871 1763 1769 2134", "structure_Å": "Si1 0.00 0.00 2.11; H2 -0.86 1.58 2.12; H3 -0.69 -0.39 3.38; H4 0.91 -1.54 2.13; Cl5 1.82 1.04 2.78; Si(s) 0.75 0.43 -0.56; Ni(l) 0.67 -1.64 0.62; Ni(l) -1.08 1.40 0.62; Ni(l) 2.58 1.49 0.62"}, "notes": ["SiH3Cl* is bound differently on the clean face (no bond to the slab), so the two faces' values are of unlike states."], "run_times": ["a search for a fragment's layers with the learned potential PET-MAD (135 atoms): 3,081 s on 16 vCPUs (AMD EPYC).", "anneals by molecular dynamics, and relaxations with a learned potential, and not DFT (126 atoms): 50 s on one shared H100.", "relaxations with a learned potential, and not DFT, 2 runs (126 to 131 atoms): 1 to 14 s each on one shared H100.", "rev-vdW-DF2 relaxation of a slab in our DFT code, 8 runs (126 to 131 atoms): 83 to 711 s each on 16 vCPUs (AMD EPYC, Intel Xeon).", "rev-vdW-DF2 single point on a slab in our DFT code, with a search for lower electronic states, 5 runs (126 to 131 atoms): 41 to 895 s each on 16 vCPUs (AMD EPYC, Intel Xeon).", "a search for a fragment's poses with the learned potential PET-MAD (131 atoms): 801 s on 16 vCPUs (Intel Xeon).", "r²SCAN+rVV10 single point on a slab in our DFT code, with a search for lower electronic states, 2 runs (126 to 131 atoms): 368 to 452 s each on 16 vCPUs (AMD EPYC, Intel Xeon).", "optB88-vdW single point on a slab in our DFT code, with a search for lower electronic states, 2 runs (126 to 131 atoms): 110 to 159 s each on 16 vCPUs (Intel Xeon).", "RPBE single point on a slab in our DFT code, with a search for lower electronic states, 2 runs (126 to 131 atoms): 60 to 122 s each on 16 vCPUs (AMD EPYC, Intel Xeon).", "r²SCAN+rVV10 single point on a slab in our DFT code, with a search for lower electronic states, 2 runs (126 to 131 atoms): 729 to 983 s each on 32 vCPUs (Intel Xeon).", "rev-vdW-DF2 force constants of an adsorbate by finite differences in our DFT code (131 atoms): 1,114 s on 16 vCPUs (Intel Xeon)."]}